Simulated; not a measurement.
{"formula": "AgScCr2O8", "space_group": "I-4m2", "property": "band gap", "method": {"name": "HSE06, without phonons or spin–orbit coupling, but for the values that name the coupling", "program": "dft", "known_error": "In our tests on eight compounds of Cr, Fe, Co or Ni without moments, HSE06's gap was always wider than the measured one, by 0.5 to 2.3 eV, about as much as it lay above plain r²SCAN's."}, "structure": {"cell": {"a": 6.974, "c": 6.085}, "sites": [["Ag", "2a", 0, 0, 0], ["Sc", "2c", 0, 0.5, 0.25], ["Cr", "2b", 0, 0, 0.5], ["Cr", "2d", 0, 0.5, 0.75], ["O", "8i", 0.1965, 0, 0.6505], ["O", "8i", 0.3209, 0, 0.0729]], "relaxed_in": "r²SCAN", "starting_structure": "a calculated one from the Alexandria database"}, "values": {"band_gap_eV": 1.77, "gap_type": "direct", "valence_top_at": "Γ", "conduction_bottom_at": "Γ", "least_direct_gap_eV": 1.77, "band_gap_with_spin_orbit_eV": 1.74}, "ground_state": {"method": "r²SCAN", "program": "dft", "energy_above_hull_meV_per_atom": 35, "band_gap_eV": 0.82, "magnetic_order": "none"}, "notes_on_the_results": {"notes": ["The gap with spin–orbit coupling is HSE06's, less the 0.03 eV that the coupling takes from the gap in r²SCAN on this structure."]}, "run_times": {"this_property": ["HSE06 single point with band energies (12 atoms, 5×5×5 k-mesh, bands at 4 k-points): 43 s on 16 vCPUs (AMD EPYC).", "r²SCAN+SOC single point with band energies (12 atoms, 5×5×5 k-mesh, with a search for the band edges over many further k-points): 24 s on 16 vCPUs (Intel Xeon).", "Together these used 18 vCPU-minutes.", "Of these, the runs added for a study of the band edges with spin–orbit coupling (methods run: r²SCAN+SOC) used 6.4 vCPU-minutes.", "A calculation may also rest on runs that weren't added for it."]}}